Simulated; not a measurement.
{"formula": "RbKPbS2", "space_group": "C2/m", "property": "spin–orbit splittings at the band edges", "method": {"name": "r²SCAN with spin–orbit coupling", "program": "dft", "known_error": "In our tests on 11 semiconductors with no atom heavier than tellurium, r²SCAN's split-off energies were typically 5% under the measured ones (in Carrier and Wei, arXiv:cond-mat/0403409), while its gaps are usually too narrow, and its spin splittings have had only one test against measurement (Sakano et al., arXiv:1205.3005)."}, "notes": ["The bands, and so the gap, were made self-consistent with spin–orbit coupling, with no atom moved.", "The crystal has an inversion, which with time reversal keeps every level twofold, so no band's spins are split.", "Coordinates of k are in the reciprocal axes of the conventional cell."], "caution": "The crystal's structure or ground state is in some doubt; see the notes after the results.", "structure": {"cell": {"a": 16.202, "b": 4.396, "c": 10.823, "beta": 102.56}, "sites": [["Rb", "4i", 0.1258, 0, 0.1271], ["K", "4i", 0.1647, 0, 0.564], ["Pb", "4i", 0.4827, 0, 0.3282], ["S", "4i", 0.0684, 0, 0.8185], ["S", "4i", 0.3561, 0, 0.6508]], "relaxed_in": "r²SCAN+rVV10", "starting_structure": "a calculated one from the Alexandria database"}, "values": {"r²SCAN_gap_without_the_coupling_eV": 1.28, "r²SCAN_gap_with_the_coupling_eV": 1.22, "valence_top_at": "near k = (0.96, 0.19, 0.02)", "conduction_bottom_at": "zone-boundary point k = (1, 0, −0.5)", "valence_spin_splitting_meV": 0, "valence_spin_splitting_coefficient_α_eV_Å": 0, "conduction_spin_splitting_meV": 0, "conduction_spin_splitting_coefficient_α_eV_Å": 0}, "ground_state": {"method": "r²SCAN+rVV10", "program": "dft", "energy_above_hull_meV_per_atom": 92, "magnetic_order": "none"}, "notes_on_the_results": {"notes": ["Without the coupling, neither edge is a threefold level that lies clear of the other bands, so no split-off energy is given.", "The remaining notes are on the crystal's structure and ground state.", "Spin–orbit coupling narrows the gap in r²SCAN+rVV10 little, if at all. In our tests on such compounds of Pb, Bi or Po, that gap was typically 20 to 30% narrower than HSE06's, which may itself be too wide."]}, "run_times": {"this_property": ["r²SCAN single point, 2 runs (10 atoms): 10 s (36 k-points) and 19 s (120 k-points) on 4 vCPUs (Intel Xeon).", "r²SCAN single point with band energies (10 atoms, 36 k-points, bands at 64 k-points): 11 s on 16 vCPUs (Intel Xeon).", "r²SCAN single point with band energies (10 atoms, 36 k-points, bands at 39 k-points): 18 s on 4 vCPUs (Intel Xeon).", "r²SCAN+SOC single point with band energies (10 atoms, 36 k-points, with a search for the band edges over many further k-points): 15 s on 16 vCPUs (Intel Xeon).", "Together these used 10 vCPU-minutes."]}}